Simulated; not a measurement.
{"material": "amorphous SiO₂/largely crystalline HfO₂ with an oxide layer of 75% Ge and 25% Ce", "family": "dipole layers between amorphous silica and largely crystalline hafnia", "design": {"dopant": "Ge", "codopant": "Ce", "share": 25}, "added_cations_1e14_per_cm2": {"Ce": 1.81, "Ge": 5.44}, "method": "Learned potentials made this structure. NEP89 quenched the two films, and PET-MAD relaxed them, and then, with every mass set to 25 u, melted the middle of the stack at 5000 K, held it at 3200 K for 4.5 ps, cooled it to 1400 K in 9 ps and then to 100 K, and relaxed it. r²SCAN at 500 eV (PAW, Γ point, dipole correction) then relaxed it for up to 12 steps, towards 0.12 eV/Å. Atoms tagged 0 stayed where the potentials put them, and those tagged 2 moved as one body. The undoped stacks' and crystalline oxides' values were calculated beforehand in the DFT code, with the same PAW files. A threshold shift is the vacuum step of a blank, which is the same stack with a layer of HfO₂, less this stack's.", "check_against_measurements": "This method missed its check: for six elements, differences between mean shifts were 0.32 V off, where 0.25 was allowed and predicting no change gives 0.44. That supports a large change's direction, and not its size. The other quantities are unchecked. No measured shift was compared for Ce. No measured shift was compared for Ge.", "limits": "There is no silicon channel, gate metal or fixed charge, and the layer was put at the interface by hand. The potentials have no explicit long-range electrostatics. PET-MAD's energies favour large dipoles more than r²SCAN's do, so it probably exaggerates differences between layers. The slab's free faces can set its gap. The melt's height is fixed by an assumed volume for each oxide, which the added thickness mostly repeats.", "note": "This is one small glass. Its step scatters from glass to glass by 0.6 to 1.2 V, depending on the layer, so only the mean of many is a prediction. A state's shares are as the DFT code divides it among the atoms, and another division would give other shares.", "zero_of_the_shifts": "The blank only adds HfO₂ to HfO₂, which should shift nothing, yet its vacuum step lies 0.26 ± 0.05 V from that of the stack with no layer, for an unknown cause. So the zero of these shifts is unsure by about that much, and those from the blank were mostly more negative than the measured ones.", "threshold_shift_of_all_cells_V": {"mean": -0.281, "standard_error": 0.07, "cells": 121, "mean_from_the_stack_with_no_layer": -0.006}, "r2SCAN": {"vacuum_step_hafnia_less_silica_eV": -0.903, "slab_gap_eV": 1.805, "highest_filled_state_shares": {"O": 0.95, "Si": 0.0, "Hf": 0.05, "Ge": 0.0, "Ce": 0.0}, "lowest_empty_state_shares": {"O": 0.03, "Si": 0.0, "Hf": 0.0, "Ge": 0.0, "Ce": 0.97}, "threshold_shift_V": -1.021, "largest_force_left_eV_per_angstrom": 0.114, "dopants": {"Ce": {"effective_coordination_number": 4.04, "oxygen_bond_angstrom": 2.149, "share_of_its_oxygens_on_Si": 0.38, "share_of_its_oxygens_on_Hf": 0.38}, "Ge": {"effective_coordination_number": 4.18, "oxygen_bond_angstrom": 1.788, "share_of_its_oxygens_on_Si": 0.25, "share_of_its_oxygens_on_Hf": 0.62}}, "Si_O_Si_bridges": 42, "oxygens_on_one_Si": 12, "O_O_bonds": 0}, "structure_from_the_learned_potentials": {"cell_angstrom": [10.5, 10.5, 29.0], "elements": "O O O O O Si O Si O O O O Si O Si O Si O Si O O O O Si O Si Si Si O Si O O O Si O Si Si O Si Si O O Si O O Si O Si O O O O O O O Si Si O O O O Si O O O O O O Si O O Si O O O O Hf O Hf Hf Hf Hf O O O O O O O Hf O O O O O O Hf O Hf Hf O O O O O O Hf O O O O Hf O Hf O O O Hf O Hf O O O O Hf O O O O O Hf Hf Hf O O Hf Hf O O Hf O Hf Hf Hf O O O O Ge O Ge O O O Ce O O O O Ge O O Ge Ge Ge Ce O O", "tags": "111010001010100110011111111010010001111111010010001100111010000001000010112111222221212221211121221211112122112121212222221122122212111112112112111111111111111111111111", "positions_angstrom": [[5.374, 1.188, 10.321], [2.593, 7.435, 9.592], [7.628, 2.667, 11.132], [7.817, 4.798, 7.885], [10.153, 3.545, 11.86], [1.522, 1.25, 6.134], [5.402, 3.393, 7.628], [4.64, 0.647, 6.265], [8.676, 9.075, 9.431], [2.52, 8.545, 5.314], [3.904, 4.222, 9.697], [1.077, 5.396, 6.615], [4.971, 10.48, 9.298], [9.558, 6.74, 7.846], [8.636, 4.002, 6.729], [9.532, 1.003, 9.22], [2.4, 6.61, 10.975], [3.071, 0.876, 6.02], [10.462, 2.067, 8.488], [7.328, 8.37, 11.659], [2.414, 0.114, 12.16], [7.478, 6.828, 9.491], [7.261, 8.289, 17.178], [8.603, 3.334, 12.293], [0.634, 9.651, 10.422], [1.347, 9.419, 11.892], [7.323, 8.375, 10.016], [1.106, 8.886, 6.031], [8.726, 4.026, 16.741], [4.436, 5.568, 5.633], [0.708, 10.421, 5.571], [0.682, 3.082, 9.559], [4.964, 9.688, 5.632], [10.241, 6.297, 6.427], [1.336, 2.779, 5.528], [2.576, 1.541, 13.019], [3.803, 4.005, 11.319], [2.763, 2.877, 11.972], [6.13, 8.602, 16.013], [9.594, 10.189, 10.147], [5.264, 3.461, 11.768], [9.418, 5.053, 9.935], [2.011, 4.146, 6.161], [1.984, 7.842, 12.015], [1.316, 8.785, 7.658], [4.153, 4.334, 8.113], [2.213, 1.698, 16.449], [5.995, 3.208, 6.104], [0.04, 7.7, 5.649], [4.352, 5.691, 7.254], [1.246, 5.468, 10.826], [0.167, 9.248, 12.993], [7.597, 3.036, 5.998], [9.241, 5.176, 5.759], [3.388, 9.97, 9.432], [0.191, 4.27, 10.532], [6.133, 2.084, 11.454], [9.753, 3.099, 7.47], [9.937, 1.797, 16.08], [5.626, 4.54, 5.239], [3.855, 8.33, 7.553], [4.02, 8.399, 5.923], [4.667, 7.1, 5.187], [5.421, 1.825, 5.5], [1.115, 1.322, 7.679], [6.006, 9.213, 9.489], [2.792, 3.655, 7.514], [5.012, 0.698, 7.85], [2.661, 8.774, 8.575], [3.067, 4.83, 5.119], [8.914, 7.497, 13.362], [8.626, 5.834, 8.815], [4.07, 5.645, 18.135], [5.686, 5.772, 20.247], [2.236, 2.087, 23.88], [4.457, 0.573, 18.159], [4.217, 9.763, 19.756], [3.568, 8.192, 18.844], [7.486, 8.485, 23.453], [2.234, 5.899, 22.357], [0.485, 8.486, 23.455], [0.486, 3.235, 23.455], [7.486, 7.012, 22.065], [9.238, 0.432, 20.302], [0.485, 9.737, 21.87], [5.816, 10.155, 15.79], [0.486, 1.764, 22.065], [5.736, 7.34, 23.879], [0.486, 4.486, 21.872], [3.866, 4.565, 19.722], [9.233, 9.779, 23.826], [2.994, 2.784, 19.193], [0.203, 9.732, 15.744], [0.076, 5.936, 18.026], [9.234, 2.087, 23.879], [7.224, 2.494, 18.249], [3.986, 8.485, 23.456], [7.484, 1.762, 22.065], [5.577, 6.91, 18.416], [5.734, 5.898, 22.357], [6.253, 1.101, 12.726], [2.33, 0.024, 20.22], [3.799, 1.521, 14.063], [9.204, 3.3, 19.624], [2.235, 7.338, 23.881], [9.261, 8.547, 19.25], [5.734, 0.649, 22.354], [9.235, 7.338, 23.88], [8.501, 0.082, 17.83], [2.106, 5.455, 20.233], [3.983, 4.485, 21.874], [0.46, 9.877, 19.727], [7.485, 9.736, 21.869], [9.492, 8.781, 17.162], [3.983, 9.735, 21.872], [0.557, 1.044, 18.559], [2.233, 9.78, 23.829], [2.234, 0.65, 22.355], [0.485, 7.013, 22.066], [9.235, 0.65, 22.354], [5.735, 2.089, 23.88], [5.734, 4.53, 23.831], [6.361, 5.105, 14.992], [5.957, 0.612, 20.101], [7.485, 3.234, 23.455], [3.985, 1.763, 22.066], [9.029, 5.703, 20.267], [3.985, 7.011, 22.069], [7.483, 4.486, 21.872], [2.232, 4.53, 23.832], [7.433, 4.337, 19.74], [9.235, 5.899, 22.356], [7.687, 9.744, 19.6], [6.594, 2.047, 15.336], [6.822, 5.288, 18.01], [9.268, 2.067, 17.916], [2.73, 8.328, 16.95], [9.234, 4.528, 23.828], [0.96, 8.802, 18.052], [4.386, 1.021, 15.915], [5.736, 9.78, 23.828], [0.213, 4.78, 19.643], [6.68, 3.829, 16.418], [3.985, 3.234, 23.456], [4.833, 7.808, 16.657], [0.603, 3.483, 18.005], [5.537, 3.263, 19.891], [8.005, 4.805, 12.619], [5.523, 1.932, 18.723], [6.406, 7.916, 14.569], [0.776, 0.902, 15.484], [9.45, 7.08, 16.05], [3.128, 9.926, 16.014], [8.914, 0.006, 11.576], [0.45, 7.092, 14.229], [3.557, 5.635, 11.713], [6.002, 8.554, 19.64], [4.974, 2.773, 17.12], [8.644, 2.366, 13.572], [7.414, 1.216, 14.042], [1.19, 1.523, 13.893], [8.137, 10.118, 14.179], [9.918, 5.342, 16.534], [1.811, 2.231, 18.08], [8.707, 9.19, 12.779], [6.835, 6.338, 13.341], [0.235, 5.092, 15.013], [2.026, 7.221, 15.473]]}, "structure_after_r2SCAN": {"cell_angstrom": [10.5, 10.5, 29.0], "elements": "O O O O O Si O Si O O O O Si O Si O Si O Si O O O O Si O Si Si Si O Si O O O Si O Si Si O Si Si O O Si O O Si O Si O O O O O O O Si Si O O O O Si O O O O O O Si O O Si O O O O Hf O Hf Hf Hf Hf O O O O O O O Hf O O O O O O Hf O Hf Hf O O O O O O Hf O O O O Hf O Hf O O O Hf O Hf O O O O Hf O O O O O Hf Hf Hf O O Hf Hf O O Hf O Hf Hf Hf O O O O Ge O Ge O O O Ce O O O O Ge O O Ge Ge Ge Ce O O", "tags": "111010001010100110011111111010010001111111010010001100111010000001000010112111222221212221211121221211112122112121212222221122122212111112112112111111111111111111111111", "positions_angstrom": [[5.323, 1.191, 10.326], [2.557, 7.444, 9.59], [7.517, 2.733, 11.126], [7.817, 4.798, 7.885], [10.053, 3.554, 11.863], [1.522, 1.25, 6.134], [5.402, 3.393, 7.628], [4.64, 0.647, 6.265], [8.639, 9.106, 9.408], [2.52, 8.545, 5.314], [3.888, 4.271, 9.689], [1.077, 5.396, 6.615], [4.945, 10.489, 9.297], [9.558, 6.74, 7.846], [8.636, 4.002, 6.729], [9.486, 1.025, 9.178], [2.323, 6.651, 10.982], [3.071, 0.876, 6.02], [10.462, 2.067, 8.488], [7.244, 8.477, 11.612], [2.303, 0.197, 12.159], [7.484, 6.844, 9.493], [7.022, 8.482, 17.053], [8.484, 3.428, 12.282], [0.562, 9.698, 10.414], [1.257, 9.486, 11.887], [7.289, 8.401, 9.98], [1.106, 8.886, 6.031], [8.477, 4.244, 16.687], [4.436, 5.568, 5.633], [0.708, 10.421, 5.571], [0.664, 3.079, 9.579], [4.964, 9.688, 5.632], [10.241, 6.297, 6.427], [1.336, 2.779, 5.528], [2.413, 1.655, 12.98], [3.718, 4.051, 11.303], [2.611, 2.971, 11.91], [5.894, 8.792, 15.885], [9.529, 10.234, 10.129], [5.148, 3.473, 11.778], [9.402, 5.044, 9.926], [2.011, 4.146, 6.161], [1.902, 7.907, 11.994], [1.316, 8.785, 7.658], [4.153, 4.334, 8.113], [2.001, 1.95, 16.383], [5.995, 3.208, 6.104], [0.04, 7.7, 5.649], [4.352, 5.691, 7.254], [1.178, 5.496, 10.859], [0.063, 9.316, 12.971], [7.597, 3.036, 5.998], [9.241, 5.176, 5.759], [3.364, 9.977, 9.428], [0.154, 4.261, 10.556], [6.04, 2.116, 11.461], [9.753, 3.099, 7.47], [9.75, 2.023, 16.02], [5.626, 4.54, 5.239], [3.855, 8.33, 7.553], [4.02, 8.399, 5.923], [4.667, 7.1, 5.187], [5.421, 1.825, 5.5], [1.115, 1.322, 7.679], [5.964, 9.211, 9.442], [2.792, 3.655, 7.514], [5.012, 0.698, 7.85], [2.661, 8.774, 8.575], [3.067, 4.83, 5.119], [8.759, 7.635, 13.334], [8.626, 5.834, 8.815], [3.839, 5.933, 18.051], [5.432, 6.093, 20.163], [1.97, 2.408, 23.803], [4.25, 0.829, 18.071], [3.963, 10.048, 19.687], [3.347, 8.478, 18.762], [7.219, 8.805, 23.376], [1.968, 6.219, 22.28], [0.219, 8.806, 23.378], [0.22, 3.555, 23.378], [7.22, 7.332, 21.988], [8.979, 0.758, 20.207], [0.218, 10.057, 21.793], [5.592, 10.35, 15.65], [0.22, 2.084, 21.988], [5.47, 7.66, 23.802], [0.22, 4.807, 21.795], [3.611, 4.875, 19.647], [8.967, 10.099, 23.749], [2.764, 3.082, 19.098], [-0.017, 9.942, 15.714], [-0.228, 6.255, 17.977], [8.968, 2.408, 23.802], [6.978, 2.722, 18.198], [3.72, 8.805, 23.379], [7.218, 2.082, 21.988], [5.352, 7.197, 18.334], [5.468, 6.219, 22.28], [6.134, 1.162, 12.752], [2.079, 0.317, 20.134], [3.634, 1.707, 14.014], [8.959, 3.6, 19.528], [1.969, 7.658, 23.804], [8.987, 8.837, 19.194], [5.468, 0.97, 22.277], [8.969, 7.658, 23.803], [8.285, 0.313, 17.728], [1.849, 5.761, 20.149], [3.717, 4.805, 21.797], [0.212, 10.192, 19.651], [7.218, 10.056, 21.792], [9.252, 8.983, 17.105], [3.717, 10.055, 21.794], [0.332, 1.367, 18.503], [1.966, 10.1, 23.752], [1.968, 0.97, 22.278], [0.219, 7.333, 21.989], [8.969, 0.97, 22.277], [5.469, 2.409, 23.802], [5.468, 4.851, 23.754], [6.156, 5.261, 14.873], [5.675, 0.923, 20.052], [7.219, 3.554, 23.378], [3.719, 2.083, 21.989], [8.764, 5.998, 20.186], [3.719, 7.332, 21.992], [7.217, 4.806, 21.795], [1.966, 4.85, 23.755], [7.192, 4.626, 19.678], [8.969, 6.219, 22.279], [7.444, 10.051, 19.537], [6.432, 2.236, 15.345], [6.588, 5.548, 17.927], [9.024, 2.316, 17.836], [2.482, 8.574, 16.903], [8.968, 4.848, 23.751], [0.72, 9.075, 18.018], [4.183, 1.233, 15.875], [5.469, 10.1, 23.751], [-0.046, 5.082, 19.577], [6.427, 4.063, 16.37], [3.719, 3.554, 23.379], [4.587, 8.049, 16.552], [0.368, 3.81, 17.908], [5.286, 3.575, 19.809], [7.94, 4.928, 12.552], [5.267, 2.222, 18.665], [6.185, 8.096, 14.448], [0.578, 1.096, 15.444], [9.224, 7.272, 15.937], [2.88, 10.171, 15.958], [8.837, 0.098, 11.538], [0.298, 7.184, 14.173], [3.494, 5.686, 11.694], [5.764, 8.872, 19.532], [4.729, 3.04, 17.046], [8.469, 2.494, 13.582], [7.255, 1.344, 14.093], [1.015, 1.639, 13.826], [8.033, 10.255, 14.172], [9.667, 5.563, 16.499], [1.571, 2.553, 17.98], [8.588, 9.327, 12.768], [6.729, 6.486, 13.272], [0.024, 5.242, 15.014], [1.826, 7.406, 15.462]]}, "run_times": ["melt and quench of 2 cells with the learned potential PET-MAD, 64 runs (168 atoms): 2,099 to 6,248 s each on 4 vCPUs (AMD EPYC, Intel Xeon).", "r²SCAN relaxation, 127 runs (168 atoms): 336 to 10,335 s each on 16 vCPUs (AMD EPYC, Intel Xeon).", "HSE06 single point, 4 runs (168 atoms): 605 to 1,280 s each on 16 vCPUs (AMD EPYC, Intel Xeon)."]}